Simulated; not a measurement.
{"formula": "SmAgAs2", "space_group": "Pnma", "property": "orbital make-up of the electronic states", "method": {"name": "r²SCAN, with Löwdin's projections of the states", "program": "our DFT code", "known_error": "In our tests on 61 crystals, our DFT code and VASP agreed within 0.05 eV on a centre and 1 point on a share nine times in ten, but another choice of orbitals often changes a share by 10 to 60% of itself, and typically moves a centre by 0.1 eV, or by 0.3 for an early metal's d and 0.7 for a metal's p."}, "notes": ["Our DFT code projects the states on free atoms' orbitals, made orthogonal by Löwdin's method, and our own script averages over energy, so counts and shares are approximate.", "A shell's centre is the mean energy of the middle 80% of its filled states, over all its element's atoms, and its marks are the means around their 10% and 90% points. Its count includes its share of the bonds, so a formally empty shell has one too.", "Energies are from the Fermi level, and states are counted down to −12 eV, or −17 for Sm 5d, As 4s and As 4p. A shell may have gaps between its marks, so its centre is a mean and needn't be a level. Weight in a distant band can pull a mark far out, and the centre too.", "Densities of states are of both spins, and are converged to about 5%, except beside narrow peaks and in dips. Those at the Fermi level are averaged over about 0.1 eV, so beside a steep edge they take in its tail.", "The rest of the states lies in shells that aren't named, such as most elements' outer s, or in no orbital, as between the atoms. Most metals' empty p shells aren't projected on, so their neighbours' counts and shares take in part of that weight.", "The d shell of Sm is wide enough to take in part of the neighbours' states, so its weight in the filled states and at the Fermi level can be too high.", "The remaining notes are on the crystal's structure and ground state.", "Sm is calculated as trivalent, with its 4f electrons held in the core, so their moment and levels are left out. Its PAW file is pslibrary's, regenerated with an added f projector that was set by agreement with VASP."], "values": {"filled_shells": {"Sm 5d": {"electrons_per_atom": 2.1, "centre_eV": null, "lower_mark_eV": null, "upper_mark_eV": -0.8}, "Ag 4d": {"electrons_per_atom": 9.8, "centre_eV": -4.75, "lower_mark_eV": -5.8, "upper_mark_eV": -3.1}, "As 4s": {"electrons_per_atom": 1.6, "centre_eV": -10.8, "lower_mark_eV": -12.8, "upper_mark_eV": -6.4}, "As 4p": {"electrons_per_atom": 3.7, "centre_eV": -2.84, "lower_mark_eV": -5.8, "upper_mark_eV": -0.9}}, "states_at_the_fermi_level_per_eV_per_atom": 0.11, "mean_states_per_eV_per_atom_in_ranges_from_the_fermi_level": {"−1.5 to 0 eV": 0.49, "−0.3 to 0 eV": 0.11, "0 to 0.3 eV": 0.094, "0 to 1.5 eV": 0.17}, "shares_at_the_fermi_level_percent": {"As 4p": 65, "Sm 5d": 19, "Ag 4d": 7, "As 4s": 5, "the rest": 4}, "states_at_the_fermi_level_per_eV_per_atom_of_its_element": {"Sm 5d": 0.088, "Ag 4d": 0.032, "As 4s": 0.012, "As 4p": 0.15}}, "structure": {"cell": {"a": 21.194, "b": 3.994, "c": 4.03}, "sites": [["Sm", "4c", 0.1143, 0.25, 0.2287], ["Ag", "4c", 0.2501, 0.25, 0.7272], ["As", "4c", 0.0017, 0.25, 0.7024], ["As", "4c", 0.3402, 0.25, 0.2281]], "relaxed_in": "r²SCAN", "starting_structure": "a calculated one from the Materials Project"}, "ground_state": {"method": "r²SCAN", "program": "our DFT code", "energy_above_hull_meV_per_atom": 5, "magnetic_order_without_4f_moments": "none"}, "notes_on_the_results": {"notes": ["Part of Sm 5d lies far down, among the s bands, which pull its lower mark down to −9.2 eV, and can pull its centre too, which comes out at −2.89 eV, so neither is given as a value.", "Within 1.5 eV of the Fermi level the density of states, per eV and atom and averaged over about 0.1 eV, is highest (0.79) at −1.30 eV. Within 1.5 eV of the Fermi level it is lowest (0.089) at +0.20 eV."]}, "run_times": {"this_property": ["Our DFT code, r²SCAN single point with density of states (16 atoms, 243 k-points, 1,088-point k-mesh for the density of states): 71 s on 16 vCPUs (AMD EPYC)."]}}